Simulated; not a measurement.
{"formula": "TlAuCl3", "space_group": "C2/m", "property": "spin–orbit splittings at the band edges", "method": {"name": "r²SCAN with spin–orbit coupling", "program": "dft", "known_error": "In our tests on 11 semiconductors with no atom heavier than tellurium, r²SCAN's split-off energies were typically 5% under the measured ones (in Carrier and Wei, arXiv:cond-mat/0403409), while its gaps are usually too narrow, and its spin splittings have had only one test against measurement (Sakano et al., arXiv:1205.3005)."}, "notes": ["The bands, and so the gap, were made self-consistent with spin–orbit coupling, with no atom moved.", "The crystal has an inversion, which with time reversal keeps every level twofold, so no band's spins are split.", "Coordinates of k are in the reciprocal axes of the conventional cell."], "caution": "The crystal's structure or ground state is in some doubt; see the notes after the results.", "values": {"r²SCAN_gap_without_the_coupling_eV": 0.93, "r²SCAN_gap_with_the_coupling_eV": 0.84, "valence_top_at": "zone-boundary point k = (1, 0, 0)", "conduction_bottom_at": "zone-boundary point k = (0.5, 0.5, 0)", "valence_spin_splitting_meV": 0, "valence_spin_splitting_coefficient_α_eV_Å": 0, "conduction_spin_splitting_meV": 0, "conduction_spin_splitting_coefficient_α_eV_Å": 0}, "structure": {"cell": {"a": 11.693, "b": 6.636, "c": 7.014, "beta": 92.12}, "sites": [["Tl", "4i", 0.3484, 0, 0.2749], ["Au", "2a", 0, 0, 0], ["Au", "2c", 0, 0, 0.5], ["Cl", "4i", 0.1831, 0, 0.6248], ["Cl", "8j", 0.1196, 0.2455, 0.1259]], "relaxed_in": "r²SCAN+rVV10", "starting_structure": "a calculated one from the Alexandria database"}, "ground_state": {"method": "r²SCAN+rVV10", "program": "dft", "energy_above_hull_meV_per_atom": 25, "magnetic_order": "none"}, "notes_on_the_results": {"notes": ["Without the coupling, the valence edge at the zone-boundary point k = (1, 0, 0) has three levels within 519 meV. With it, the second pair of levels there lies 364 meV lower than the first, and the third 770 meV lower. The closest fit to one threefold level has a split-off energy of 476 meV. That doesn't count as a value, since levels so far apart may be unrelated, and fit by chance.", "Without the coupling, the conduction edge isn't a threefold level that lies clear of the other bands, so it gets no split-off energy.", "The remaining notes are on the crystal's structure and ground state.", "The crystal's relaxation began in space group P-1 with 10 atoms in the primitive cell, and ended within 0.03 Å of the higher symmetry of space group C2/m.", "Another structure of this formula, one built by analogy with a form of KAuCl₃, in space group P2_1/c, lies 18 meV per atom below the crystal.", "In our tests on compounds of Rh, Ir, Pd, Pt or Au with oxygen or a halogen, so narrow a gap in r²SCAN+rVV10 was typically 45 to 65% narrower than HSE06's, which may itself be too wide."]}, "run_times": {"this_property": ["r²SCAN single point (10 atoms, 48 k-points): 16 s on 4 vCPUs (Intel Xeon).", "r²SCAN single point (10 atoms, 168 k-points): 13 s on 16 vCPUs (Intel Xeon).", "r²SCAN single point with band energies (10 atoms, 48 k-points, bands at 144 k-points): 10 s on 16 vCPUs (Intel Xeon).", "r²SCAN single point with band energies (10 atoms, 48 k-points, bands at 51 k-points): 29 s on 4 vCPUs (Intel Xeon).", "r²SCAN+SOC single point with band energies (10 atoms, 48 k-points, with a search for the band edges over many further k-points): 18 s on 16 vCPUs (Intel Xeon).", "Together these used 14 vCPU-minutes."]}}